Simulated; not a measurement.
{"formula": "Sc6CoAl2", "space_group": "P-62m", "property": "a calculation that gave no result", "of": {"calculation": "magnetocrystalline anisotropy", "settings": {"functional": "r2SCAN", "self-consistent": false}}, "method": {"name": "magnetocrystalline anisotropy, for the crystal as relaxed in r²SCAN", "program": "dft"}, "notes": ["The remaining notes are on the crystal's structure and ground state.", "r²SCAN puts the magnetic metals Cr, Fe and Co too low in energy beside many of their compounds, so one that has been made can seem unstable, most of all where that element is among its competing phases.", "r²SCAN can give a metal moments that are too large, or that the real one lacks, and can choose the wrong order."], "structure": {"cell": {"a": 8.013, "c": 3.393}, "sites": [["Sc", "3f", 0.394, 0, 0], ["Sc", "3g", 0.753, 0, 0.5], ["Co", "1a", 0, 0, 0], ["Al", "2d", "1/3", "2/3", 0.5]], "relaxed_in": "r²SCAN", "starting_structure": "a calculated one from the Open Quantum Materials Database"}, "ground_state": {"method": "r²SCAN", "program": "dft", "energy_above_hull_meV_per_atom": 37, "magnetic_order": "ferromagnetic"}, "notes_on_the_results": {"notes": ["The anisotropy is not settled, since the spins' response to spin–orbit coupling could not be solved."]}, "run_times": {"this_calculation": ["r²SCAN single point with force-theorem magnetic anisotropy, stopped by an error (9 atoms, 275 k-points, spin-polarised): 73 s on 16 vCPUs (AMD EPYC)."]}}